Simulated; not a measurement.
{"formula": "CsSnBr3", "space_group": "P4/mbm", "property": "orbital make-up of the electronic states", "method": {"name": "r²SCAN+rVV10, with Löwdin's projections of the states", "program": "our DFT code", "known_error": "In our tests on 61 crystals, our DFT code and VASP agreed within 0.05 eV on a centre and 1 point on a share nine times in ten, but another choice of orbitals often changes a share by 10 to 60% of itself, and typically moves a centre by 0.1 eV, or by 0.3 for an early metal's d and 0.7 for a metal's p."}, "notes": ["Our DFT code projects the states on free atoms' orbitals, made orthogonal by Löwdin's method, and our own script averages over energy, so counts and shares are approximate.", "A shell's centre is the mean energy of the middle 80% of its filled states, over all its element's atoms, and its marks are the means around their 10% and 90% points. Its count includes its share of the bonds, so a formally empty shell has one too.", "Energies are from the valence-band top, and states are counted down to −17 eV. A shell may have gaps between its marks, so its centre is a mean and needn't be a level. Weight in a distant band can pull a mark far out, and the centre too.", "The shares of the highest filled and the lowest empty state are means over any states that are degenerate with them. Those within 0.3 eV can differ, since a flatter band nearby can outweigh that state.", "The rest of the states lies in shells that aren't named, such as most elements' outer s, or in no orbital, as between the atoms. Most metals' empty p shells aren't projected on, so their neighbours' counts and shares take in part of that weight.", "The empty d shell of Cs isn't projected on, so the other atoms' shares take in part of that weight.", "These states are calculated without spin–orbit coupling, which would split Br 4p, Cs 5p and Sn 5p.", "The remaining notes are on the crystal's structure and ground state.", "With spin–orbit coupling a gap in r²SCAN+rVV10 is usually too narrow, so it needn't be nearer the real one than the gap without."], "caution": "Some of these results are doubtful; see the notes after them.", "structure": {"cell": {"a": 8.068, "c": 5.842}, "sites": [["Cs", "2c", 0, 0.5, 0.5], ["Sn", "2a", 0, 0, 0], ["Br", "2b", 0, 0, 0.5], ["Br", "4g", 0.2024, 0.7024, 0]], "relaxed_in": "r²SCAN+rVV10", "starting_structure": "a calculated one from the Alexandria database"}, "values": {"filled_shells": {"Cs 5p": {"electrons_per_atom": 6.0, "centre_eV": -9.27, "lower_mark_eV": -9.3, "upper_mark_eV": -9.2}, "Sn 5s": {"electrons_per_atom": 1.9, "centre_eV": -6.46, "lower_mark_eV": -9.6, "upper_mark_eV": -1.6}, "Sn 5p": {"electrons_per_atom": 1.5, "centre_eV": null, "lower_mark_eV": null, "upper_mark_eV": -2.7}, "Br 4p": {"electrons_per_atom": 5.5, "centre_eV": -3.75, "lower_mark_eV": -5.6, "upper_mark_eV": -2.8}}, "shares_within_0.3_eV_of_the_valence_band_top_percent": {"Br 4p": 52, "Sn 5s": 38, "Sn 5p": 8, "the rest": 2}, "shares_within_0.3_eV_of_the_conduction_band_bottom_percent": {"Sn 5p": 84, "Br 4p": 3, "the rest": 13}, "shares_of_the_highest_filled_state_percent": {"Br 4p": 58, "Sn 5s": 42}, "shares_of_the_lowest_empty_state_percent": {"Sn 5p": 87, "the rest": 13}}, "ground_state": {"method": "r²SCAN+rVV10", "program": "our DFT code", "energy_above_hull_meV_per_atom": 1, "magnetic_order": "none"}, "notes_on_the_results": {"notes": ["Part of Sn 5p lies far down, among the s bands, which pull its lower mark down to −16.1 eV, and can pull its centre too, which comes out at −6.16 eV, so neither is given as a value.", "The highest energy at which Cs 5p holds most of the states is −9.20 eV, and the next band begins 0.05 eV above that.", "At the valence-band top the band is so light that few k-points lie near it, so the shares within 0.3 eV of it may be off by 10 points.", "The remaining notes are on the crystal's structure and ground state.", "At its size, the gap in r²SCAN+rVV10 is typically 20 to 40% too narrow, by our tests, and can be under half the real one."]}, "run_times": {"this_property": ["Our DFT code, r²SCAN+rVV10 single point with density of states (10 atoms, 45 k-points, 490-point k-mesh for the density of states): 8 s on 16 vCPUs (AMD EPYC)."]}}